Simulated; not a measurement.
{"formula": "CaRhGe2", "space_group": "Immm", "property": "orbital make-up of the electronic states", "method": {"name": "r²SCAN, with Löwdin's projections of the states", "program": "our DFT code", "known_error": "In our tests on 61 crystals, our DFT code and VASP agreed within 0.05 eV on a centre and 1 point on a share nine times in ten, but another choice of orbitals often changes a share by 10 to 60% of itself, and typically moves a centre by 0.1 eV, or by 0.3 for an early metal's d and 0.7 for a metal's p."}, "notes": ["Our DFT code projects the states on free atoms' orbitals, made orthogonal by Löwdin's method, and our own script averages over energy, so counts and shares are approximate.", "A shell's centre is the mean energy of the middle 80% of its filled states, over all its element's atoms, and its marks are the means around their 10% and 90% points. Its count includes its share of the bonds, so a formally empty shell has one too.", "Energies are from the Fermi level, and states are counted down to −12 eV, or −17 for Ge 4s and Ge 4p. A shell may have gaps between its marks, so its centre is a mean and needn't be a level. Weight in a distant band can pull a mark far out, and the centre too.", "Densities of states are of both spins, and are converged to about 5%, except beside narrow peaks and in dips. Those at the Fermi level are averaged over about 0.1 eV, so beside a steep edge they take in its tail.", "The rest of the states lies in shells that aren't named, such as most elements' outer s, or in no orbital, as between the atoms. Most metals' empty p shells aren't projected on, so their neighbours' counts and shares take in part of that weight.", "The empty d shell of Ca is projected on for the shares, and not for the counts.", "The d shell of Ca is wide enough to take in part of the neighbours' states, so its weight at the Fermi level can be too high."], "values": {"filled_shells": {"Rh 4d": {"electrons_per_atom": 8.5, "centre_eV": -2.62, "lower_mark_eV": -4.5, "upper_mark_eV": -1.0}, "Ge 4s": {"electrons_per_atom": 1.5, "centre_eV": -8.52, "lower_mark_eV": -10.5, "upper_mark_eV": -3.6}, "Ge 4p": {"electrons_per_atom": 2.9, "centre_eV": -2.87, "lower_mark_eV": -6.3, "upper_mark_eV": -0.5}}, "states_at_the_fermi_level_per_eV_per_atom": 0.5, "mean_states_per_eV_per_atom_in_ranges_from_the_fermi_level": {"−1.5 to 0 eV": 0.61, "−0.3 to 0 eV": 0.55, "0 to 0.3 eV": 0.41, "0 to 1.5 eV": 0.33}, "shares_at_the_fermi_level_percent": {"Ge 4p": 48, "Rh 4d": 24, "Ca 3d": 18, "Ge 4s": 4, "the rest": 6}, "states_at_the_fermi_level_per_eV_per_atom_of_its_element": {"Ca 3d": 0.36, "Rh 4d": 0.49, "Ge 4s": 0.041, "Ge 4p": 0.48}}, "structure": {"cell": {"a": 4.404, "b": 8.857, "c": 15.8}, "sites": [["Ca", "4g", 0, 0.2446, 0], ["Ca", "4i", 0, 0, 0.206], ["Rh", "8l", 0, 0.2506, 0.3507], ["Ge", "4i", 0, 0, 0.4186], ["Ge", "4j", 0.5, 0, 0.0778], ["Ge", "8l", 0, 0.3488, 0.1955]], "relaxed_in": "r²SCAN", "starting_structure": "a calculated one, made by putting other elements into a structure from the Materials Project or the Crystallography Open Database and relaxing it with the learned potential PET-OMat"}, "ground_state": {"method": "r²SCAN", "program": "our DFT code", "energy_above_hull_meV_per_atom": 73, "magnetic_order": "none"}, "notes_on_the_results": {"notes": ["Within 1.5 eV of the Fermi level the density of states, per eV and atom and averaged over about 0.1 eV, is highest (0.80) at the lower end of that range. Within 1.5 eV of the Fermi level it is lowest (0.29) at +1.25 eV."]}, "run_times": {"this_property": ["Our DFT code, r²SCAN single point with density of states, 2 runs (16 atoms, 9×9×9 k-mesh, 16×16×16 k-mesh for the density of states): 3.6 to 3.9 min each on 16 vCPUs (Intel Xeon).", "Of these, the runs added for the analysis of the shells (methods run: r²SCAN) used 62 vCPU-minutes.", "Of these, the runs added for the analysis of the Fermi level (methods run: r²SCAN) used 58 vCPU-minutes.", "A calculation may also rest on runs that weren't added for it."]}}